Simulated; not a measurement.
{"material": "Y₅Sn₃ on c-BN(110)", "family": "contacts to nitride semiconductors", "design": {"semiconductor": "c-BN", "face": "(110)", "contact": "Y5Sn3"}, "name": "Y₅Sn₃ on c-BN(110)", "semiconductor": "c-BN", "semiconductor_face": "(110)", "contact": "Y5Sn3", "contact_structure": "relaxed from COD 1527516", "contact_space_group": "P6_3/mcm", "spin": "none, so any magnetic order is left out", "terminating_element": null, "segregated_element": null, "method": "Periodic cells of alternating semiconductor and contact, each with two interfaces and its own orientation of the contact, which takes the strain. The learned potential PET-MAD chose each cell's endings and arrangement. Our DFT code then relaxed all but the semiconductor's middle in r²SCAN (PAW, 480 eV). A barrier joins r²SCAN's Fermi level to the bulk's HSE06 band edges through the electrostatic potential in that middle, with spin–orbit coupling in the valence edge. It and the interface energy are means of the cell's two interfaces. The interface energy is against the bulk semiconductor and the strained contact, whose strain energy is the learned potential's, at the chemical potentials given, which are in the middle of any range that is left free, and against the pure element for any added atoms. That with no reservoir has each cell at the potentials that favour it least, of those that the two crystals allow. A relaxation has settled once its forces are under 0.12 eV/Å and the next step promises under 0.03 eV, or once they are under 0.35 eV/Å and two steps have gained under 0.03 eV.", "check_against_measurements": {"summary": "This method failed its comparison with measurements on such contacts. Against published electron barriers of 13 contacts on GaN and AlN, it was 1.16 eV off (root mean square), though studies of n-type and p-type layers differ by more than that among themselves. Within one study, the difference between two contacts was 1.00 eV off, which is worse than the 0.42 eV of predicting none. AlGaN₂, BN, most compounds and interface energies are unchecked. That comparison came before the search was made to favour stoichiometric faces, and a rerun of most of its cases was still worse than predicting none. The calculated gaps of GaN and AlN are 3.15 and 5.61 eV, against a measured 3.43 (Liu et al., MRS Proceedings) and 6.02 (Physical Review B 82, 075208, 2010). So these values are this method's, and aren't known to be a real contact's.", "properties": {}}, "notes": ["with one cell, the barrier is that of the arrangement found, and another search could give a different one", "every interface is clean and at 0 K; the search lets the outer 3 to 4 Å of each crystal mix, which for a reactive metal can take up most or all of the contact, as that may be only 11 Å thick", "the search is short and can miss the lowest arrangement, and the barriers have no image lowering or band bending", "the k-mesh is shifted to leave out the zone's centre, so states at a band's very edge aren't sampled; a negative barrier means that the Fermi level lies in the band, and its size is rough", "VASP supplied the band edges' small steps from the k-mesh to the true extrema, and the spin–orbit shift", "in choosing the cells, any more or less N than a stoichiometric face has was priced at whichever end of the semiconductor's range of chemical potentials favours it least"], "electron_barrier_eV": 2.5, "hole_barrier_eV": 3.28, "hse06_band_gap_eV": 5.78, "interface_energy_J_per_m2": 2.57, "interface_energy_with_no_reservoir_J_per_m2": 2.9, "values_are": "means over the cells", "cells_without_a_result": 0, "barrier_standard_error_eV": 0.27, "barrier_standard_error_is": "from the 0.27 eV by which such a contact's cells usually scatter", "chemical_potentials_against_the_elements_eV": {"B": -1.32, "N": -1.32, "Y": -0.75, "Sn": -1.25}, "cells": [{"contact_face": "(10-10)", "contact_strains_percent": [-1.2, -5.1], "area_angstrom2": 55.4, "formula": "B95N96Sn10Y18", "electron_barrier_eV": 2.5, "hole_barrier_eV": 3.28, "interface_energy_J_per_m2": 2.57, "rough_electron_barriers_at_the_semiconductors_upper_and_lower_faces_from_the_field_in_its_middle_eV": [2.41, 2.6], "k_mesh": [4, 4, 1], "largest_force_eV_per_angstrom": 0.217, "relaxation_settled": true, "thickest_mixed_layer_angstrom": 0.2, "contact_atoms": 28, "contact_atoms_over_3.6_angstrom_from_the_semiconductors": 16, "structure_from_the_learned_potential": {"lattice_angstrom": [[5.11, 3.613, 0.0], [-5.11, 7.227, 0.0], [3.589, -1.802, 35.015]], "species": ["Sn", "Sn", "Sn", "Sn", "Y", "Y", "Y", "Y", "N", "N", "N", "N", "N", "N", "B", "B", "B", "B", "B", "B", "N", "N", "N", "B", "B", "N", "B", "N", "N", "B", "B", "B", "N", "N", "N", "N", "N", "N", "B", "B", "B", "B", "B", "B", "B", "N", "N", "N", "N", "B", "N", "N", "B", "B", "B", "B", "N", "N", "N", "B", "N", "B", "N", "N", "B", "B", "B", "B", "N", "N", "N", "N", "N", "N", "B", "B", "B", "B", "B", "B", "N", "N", "N", "N", "N", "N", "B", "B", "B", "B", "B", "B", "N", "N", "N", "N", "N", "N", "B", "B", "B", "B", "B", "B", "N", "N", "N", "N", "N", "N", "B", "B", "B", "B", "B", "B", "N", "N", "N", "N", "N", "N", "B", "B", "B", "B", "B", "B", "N", "N", "N", "N", "N", "N", "B", "B", "B", "B", "B", "B", "B", "B", "B", "B", "N", "N", "B", "N", "B", "N", "N", "N", "B", "B", "B", "N", "B", "N", "N", "N", "B", "N", "N", "B", "B", "B", "B", "N", "B", "N", "N", "N", "B", "B", "N", "N", "B", "N", "B", "B", "B", "B", "N", "N", "N", "N", "N", "B", "B", "B", "B", "B", "N", "N", "N", "N", "B", "N", "Y", "N", "Y", "Y", "Y", "Sn", "Sn", "Sn", "Sn", "Y", "Y", "Y", "Y", "Sn", "Sn", "Y", "Y", "Y", "Y", "Y", "Y"], "cartesian_positions_angstrom": [[-1.089, 5.469, -14.39], [3.424, 4.569, -14.41], [1.437, 1.907, -12.782], [1.009, 8.21, -12.732], [1.129, 5.184, -11.967], [-1.282, 3.158, -11.778], [-1.89, 6.818, -11.668], [4.213, 3.211, -11.652], [2.551, 6.24, -9.613], [0.004, 6.239, -9.595], [-0.008, 2.659, -9.597], [2.574, 2.641, -9.586], [-2.563, 6.254, -9.551], [-0.015, 9.855, -9.554], [-1.263, 5.437, -9.492], [-1.277, 1.848, -9.466], [1.273, 1.979, -9.389], [-3.838, 5.559, -9.368], [1.277, 5.568, -9.332], [-1.289, 9.13, -9.344], [1.281, 8.083, -8.349], [1.275, 0.873, -8.343], [-1.281, 4.456, -8.324], [-2.548, 3.593, -8.314], [0.004, 7.2, -8.315], [1.279, 4.472, -8.314], [-0.011, 3.585, -8.299], [3.836, 4.466, -8.31], [-1.276, 8.067, -8.315], [-2.555, 7.2, -8.289], [2.564, 3.599, -8.282], [-0.003, -0.013, -8.281], [2.553, 6.303, -7.038], [0.0, 6.302, -7.032], [-2.557, 6.306, -7.026], [0.004, 2.69, -7.023], [2.554, 2.694, -7.013], [0.004, 9.924, -7.015], [-1.278, 5.4, -7.007], [-1.275, 1.794, -6.997], [-3.83, 5.418, -6.992], [1.278, 1.799, -6.988], [1.276, 5.411, -6.98], [-1.276, 9.023, -6.981], [-2.554, 3.602, -5.741], [1.276, 8.115, -5.76], [3.833, 4.504, -5.742], [-1.278, 4.501, -5.749], [1.279, 0.882, -5.747], [-0.0, 3.604, -5.734], [-1.278, 8.116, -5.741], [1.278, 4.504, -5.741], [-0.001, 7.214, -5.736], [-0.002, -0.008, -5.726], [-2.552, 7.209, -5.732], [2.558, 3.608, -5.723], [0.002, 2.701, -4.472], [0.002, 9.93, -4.47], [2.555, 6.316, -4.474], [-1.28, 5.415, -4.462], [2.56, 2.704, -4.468], [-1.277, 1.803, -4.458], [-0.004, 6.316, -4.474], [-2.558, 6.316, -4.47], [-3.832, 5.413, -4.462], [1.276, 5.418, -4.456], [1.284, 1.804, -4.461], [-1.274, 9.03, -4.454], [1.278, 8.13, -3.194], [1.278, 0.903, -3.194], [3.832, 4.517, -3.194], [-1.278, 4.517, -3.194], [-1.278, 8.13, -3.194], [1.278, 4.517, -3.194], [-2.555, 7.227, -3.194], [2.555, 3.613, -3.194], [0.0, 3.613, -3.194], [0.0, 7.227, -3.194], [-5.11, 7.227, -3.194], [-2.555, 3.613, -3.194], [-2.555, 6.323, -1.916], [2.555, 2.71, -1.916], [0.0, 2.71, -1.916], [0.0, 6.323, -1.916], [0.0, 9.936, -1.916], [2.555, 6.323, -1.916], [-1.278, 9.033, -1.916], [-1.278, 1.807, -1.916], [1.278, 5.42, -1.916], [-3.832, 5.42, -1.916], [1.278, 1.807, -1.916], [-1.278, 5.42, -1.916], [-1.278, 8.13, -0.639], [3.832, 4.517, -0.639], [1.278, 4.517, -0.639], [1.278, 8.13, -0.639], [1.278, 0.903, -0.639], [-1.278, 4.517, -0.639], [-5.11, 7.227, -0.639], [0.0, 3.613, -0.639], [-2.555, 3.613, -0.639], [-2.555, 7.227, -0.639], [2.555, 3.613, -0.639], [0.0, 7.227, -0.639], [0.0, 9.936, 0.639], [0.0, 2.71, 0.639], [2.555, 6.323, 0.639], [-2.555, 6.323, 0.639], [2.555, 2.71, 0.639], [0.0, 6.323, 0.639], [1.278, 1.807, 0.639], [1.278, 5.42, 0.639], [-1.278, 5.42, 0.639], [-1.278, 9.033, 0.639], [-1.278, 1.807, 0.639], [-3.832, 5.42, 0.639], [1.278, 0.903, 1.916], [1.278, 4.517, 1.916], [-1.278, 4.517, 1.916], [-1.278, 8.13, 1.916], [3.832, 4.517, 1.916], [1.278, 8.13, 1.916], [2.555, 3.613, 1.916], [-2.555, 3.613, 1.916], [0.0, 7.227, 1.916], [-5.11, 7.227, 1.916], [0.0, 3.613, 1.916], [-2.555, 7.227, 1.916], [2.555, 2.71, 3.194], [2.555, 6.323, 3.194], [0.0, 6.323, 3.194], [0.0, 9.936, 3.194], [0.0, 2.71, 3.194], [-2.555, 6.323, 3.194], [-1.278, 1.807, 3.194], [-1.278, 5.42, 3.194], [-3.832, 5.42, 3.194], [1.278, 1.807, 3.194], [1.278, 5.42, 3.194], [-1.278, 9.033, 3.194], [-2.556, 3.617, 4.448], [-0.002, 3.613, 4.452], [0.007, 7.23, 4.452], [2.556, 3.607, 4.466], [1.275, 4.507, 4.469], [-1.278, 4.512, 4.469], [-2.55, 7.23, 4.46], [1.282, 8.131, 4.47], [0.003, -0.003, 4.464], [-1.271, 8.125, 4.468], [3.831, 4.512, 4.479], [1.279, 0.899, 4.483], [-1.282, 1.805, 5.712], [1.275, 5.408, 5.722], [-3.832, 5.425, 5.726], [-0.004, 9.932, 5.741], [-1.278, 5.423, 5.722], [0.006, 6.313, 5.741], [2.552, 6.311, 5.74], [-2.553, 6.316, 5.741], [-1.278, 9.025, 5.732], [-0.005, 2.693, 5.753], [2.551, 2.7, 5.758], [1.282, 1.786, 5.765], [-0.003, 3.633, 6.95], [-2.562, 3.63, 6.959], [-0.006, 7.228, 6.981], [-1.291, 8.109, 7.014], [-2.562, 7.218, 7.005], [1.262, 4.497, 7.018], [-1.276, 4.507, 7.019], [1.287, 8.109, 7.01], [2.534, 3.581, 7.029], [-5.099, 7.183, 7.059], [3.82, 4.486, 7.059], [-3.841, 8.106, 7.066], [-1.296, 1.937, 8.06], [-0.009, 9.866, 8.275], [-3.838, 5.432, 8.265], [-1.259, 9.036, 8.274], [1.265, 5.374, 8.293], [-1.298, 5.427, 8.295], [-2.552, 6.31, 8.322], [2.553, 2.686, 8.326], [0.013, 6.29, 8.326], [2.551, 6.236, 8.334], [-0.048, 2.604, 8.414], [1.274, 1.714, 8.41], [0.032, 7.38, 9.356], [-0.059, 3.751, 9.375], [-2.561, 3.659, 9.472], [-2.515, 7.365, 9.474], [1.22, 4.43, 9.541], [-1.298, 4.473, 9.543], [1.29, 8.088, 9.584], [-1.203, 8.086, 9.6], [2.372, 3.47, 9.609], [-3.713, 8.169, 9.732], [0.123, 10.046, 10.608], [3.087, 3.399, 10.792], [-2.119, 4.943, 11.685], [1.893, 5.083, 11.726], [-2.688, 8.677, 11.847], [-0.339, 2.748, 12.798], [0.088, 7.456, 12.858], [-3.241, 6.303, 14.33], [2.399, 3.684, 14.539], [2.344, 6.774, 14.921], [-0.353, 5.157, 14.955], [0.313, 1.368, 15.576], [-0.999, 8.69, 15.592], [-1.042, 3.352, 17.54], [0.431, 6.763, 17.528], [2.274, 4.027, 17.564], [-2.981, 6.044, 17.495], [0.317, 1.408, 19.466], [-0.986, 8.668, 19.454], [-0.354, 5.076, 20.096], [2.248, 6.826, 20.165]]}, "structure_relaxed_in_r2scan": {"lattice_angstrom": [[5.11, 3.613, 0.0], [-5.11, 7.227, 0.0], [3.71, -1.895, 34.939]], "species": ["Sn", "Sn", "Sn", "Sn", "Y", "Y", "Y", "Y", "N", "N", "N", "N", "N", "N", "B", "B", "B", "B", "B", "B", "N", "N", "N", "B", "B", "N", "B", "N", "N", "B", "B", "B", "N", "N", "N", "N", "N", "N", "B", "B", "B", "B", "B", "B", "B", "N", "N", "N", "N", "B", "N", "N", "B", "B", "B", "B", "N", "N", "N", "B", "N", "B", "N", "N", "B", "B", "B", "B", "N", "N", "N", "N", "N", "N", "B", "B", "B", "B", "B", "B", "N", "N", "N", "N", "N", "N", "B", "B", "B", "B", "B", "B", "N", "N", "N", "N", "N", "N", "B", "B", "B", "B", "B", "B", "N", "N", "N", "N", "N", "N", "B", "B", "B", "B", "B", "B", "N", "N", "N", "N", "N", "N", "B", "B", "B", "B", "B", "B", "N", "N", "N", "N", "N", "N", "B", "B", "B", "B", "B", "B", "B", "B", "B", "B", "N", "N", "B", "N", "B", "N", "N", "N", "B", "B", "B", "N", "B", "N", "N", "N", "B", "N", "N", "B", "B", "B", "B", "N", "B", "N", "N", "N", "B", "B", "N", "N", "B", "N", "B", "B", "B", "B", "N", "N", "N", "N", "N", "B", "B", "B", "B", "B", "N", "N", "N", "N", "B", "N", "Y", "N", "Y", "Y", "Y", "Sn", "Sn", "Sn", "Sn", "Y", "Y", "Y", "Y", "Sn", "Sn", "Y", "Y", "Y", "Y", "Y", "Y"], "cartesian_positions_angstrom": [[-1.235, 5.641, -14.243], [3.283, 4.699, -14.274], [1.369, 2.152, -12.759], [0.998, 8.383, -12.702], [0.97, 5.431, -11.8], [-1.346, 3.257, -11.728], [-1.979, 7.099, -11.567], [4.162, 3.366, -11.536], [2.529, 6.284, -9.594], [0.014, 6.262, -9.584], [-0.008, 2.717, -9.578], [2.572, 2.687, -9.573], [-2.557, 6.292, -9.535], [0.01, 9.914, -9.526], [-1.257, 5.446, -9.566], [-1.283, 1.826, -9.606], [1.275, 2.032, -9.408], [-3.836, 5.605, -9.376], [1.281, 5.627, -9.255], [-1.273, 9.084, -9.497], [1.275, 8.13, -8.328], [1.28, 0.926, -8.332], [-1.283, 4.498, -8.325], [-2.554, 3.63, -8.336], [-0.002, 7.238, -8.33], [1.28, 4.51, -8.286], [-0.02, 3.617, -8.33], [3.835, 4.512, -8.321], [-1.272, 8.108, -8.305], [-2.548, 7.244, -8.317], [2.577, 3.626, -8.324], [-0.004, 0.03, -8.319], [2.555, 6.331, -7.023], [-0.001, 6.327, -7.025], [-2.56, 6.331, -7.02], [-0.0, 2.718, -7.018], [2.563, 2.717, -7.019], [0.003, 9.949, -7.015], [-1.283, 5.425, -7.034], [-1.274, 1.812, -7.037], [-3.836, 5.438, -7.003], [1.28, 1.827, -7.014], [1.28, 5.432, -6.987], [-1.272, 9.04, -7.016], [-2.548, 3.619, -5.749], [1.279, 8.13, -5.748], [3.831, 4.522, -5.75], [-1.275, 4.525, -5.751], [1.278, 0.908, -5.751], [-0.001, 3.616, -5.746], [-1.277, 8.132, -5.744], [1.278, 4.523, -5.738], [-0.003, 7.23, -5.748], [-0.002, 0.006, -5.745], [-2.555, 7.229, -5.746], [2.558, 3.618, -5.746], [0.002, 2.71, -4.469], [-0.002, 9.939, -4.468], [2.558, 6.325, -4.471], [-1.276, 5.424, -4.469], [2.555, 2.712, -4.47], [-1.275, 1.808, -4.471], [0.003, 6.326, -4.472], [-2.556, 6.324, -4.47], [-3.835, 5.423, -4.467], [1.28, 5.423, -4.462], [1.279, 1.807, -4.47], [-1.279, 9.035, -4.467], [1.278, 8.13, -3.194], [1.278, 0.903, -3.194], [3.832, 4.517, -3.194], [-1.278, 4.517, -3.194], [-1.278, 8.13, -3.194], [1.278, 4.517, -3.194], [-2.555, 7.227, -3.194], [2.555, 3.613, -3.194], [0.0, 3.613, -3.194], [0.0, 7.227, -3.194], [-5.11, 7.227, -3.194], [-2.555, 3.613, -3.194], [-2.555, 6.323, -1.916], [2.555, 2.71, -1.916], [0.0, 2.71, -1.916], [0.0, 6.323, -1.916], [0.0, 9.936, -1.916], [2.555, 6.323, -1.916], [-1.278, 9.033, -1.916], [-1.278, 1.807, -1.916], [1.278, 5.42, -1.916], [-3.832, 5.42, -1.916], [1.278, 1.807, -1.916], [-1.278, 5.42, -1.916], [-1.278, 8.13, -0.639], [3.832, 4.517, -0.639], [1.278, 4.517, -0.639], [1.278, 8.13, -0.639], [1.278, 0.903, -0.639], [-1.278, 4.517, -0.639], [-5.11, 7.227, -0.639], [0.0, 3.613, -0.639], [-2.555, 3.613, -0.639], [-2.555, 7.227, -0.639], [2.555, 3.613, -0.639], [0.0, 7.227, -0.639], [0.0, 9.936, 0.639], [0.0, 2.71, 0.639], [2.555, 6.323, 0.639], [-2.555, 6.323, 0.639], [2.555, 2.71, 0.639], [0.0, 6.323, 0.639], [1.278, 1.807, 0.639], [1.278, 5.42, 0.639], [-1.278, 5.42, 0.639], [-1.278, 9.033, 0.639], [-1.278, 1.807, 0.639], [-3.832, 5.42, 0.639], [1.278, 0.903, 1.916], [1.278, 4.517, 1.916], [-1.278, 4.517, 1.916], [-1.278, 8.13, 1.916], [3.832, 4.517, 1.916], [1.278, 8.13, 1.916], [2.555, 3.613, 1.916], [-2.555, 3.613, 1.916], [0.0, 7.227, 1.916], [-5.11, 7.227, 1.916], [0.0, 3.613, 1.916], [-2.555, 7.227, 1.916], [2.555, 2.71, 3.194], [2.555, 6.323, 3.194], [0.0, 6.323, 3.194], [0.0, 9.936, 3.194], [0.0, 2.71, 3.194], [-2.555, 6.323, 3.194], [-1.278, 1.807, 3.194], [-1.278, 5.42, 3.194], [-3.832, 5.42, 3.194], [1.278, 1.807, 3.194], [1.278, 5.42, 3.194], [-1.278, 9.033, 3.194], [-2.556, 3.614, 4.462], [0.003, 3.619, 4.46], [-0.0, 7.228, 4.466], [2.561, 3.609, 4.474], [1.282, 4.515, 4.47], [-1.278, 4.516, 4.466], [-2.554, 7.226, 4.476], [1.28, 8.127, 4.462], [0.012, -0.007, 4.478], [-1.276, 8.128, 4.464], [3.842, 4.514, 4.474], [1.282, 0.907, 4.48], [-1.271, 1.813, 5.72], [1.278, 5.418, 5.742], [-3.83, 5.421, 5.741], [0.004, 9.939, 5.744], [-1.284, 5.425, 5.742], [0.003, 6.316, 5.739], [2.562, 6.316, 5.741], [-2.556, 6.32, 5.746], [-1.269, 9.028, 5.75], [0.004, 2.711, 5.749], [2.561, 2.713, 5.755], [1.289, 1.797, 5.776], [-0.009, 3.644, 6.979], [-2.563, 3.632, 6.996], [-0.001, 7.233, 6.999], [-1.278, 8.122, 7.012], [-2.55, 7.229, 7.045], [1.264, 4.508, 7.018], [-1.283, 4.52, 7.014], [1.289, 8.118, 7.005], [2.543, 3.604, 7.038], [-5.082, 7.209, 7.074], [3.832, 4.516, 7.048], [-3.826, 8.128, 7.059], [-1.288, 1.97, 8.066], [0.001, 9.898, 8.259], [-3.827, 5.448, 8.292], [-1.251, 9.054, 8.311], [1.272, 5.412, 8.313], [-1.298, 5.453, 8.335], [-2.55, 6.334, 8.324], [2.562, 2.723, 8.308], [0.012, 6.326, 8.318], [2.564, 6.277, 8.33], [-0.036, 2.661, 8.377], [1.283, 1.754, 8.415], [0.033, 7.426, 9.364], [-0.054, 3.794, 9.39], [-2.545, 3.617, 9.609], [-2.522, 7.318, 9.628], [1.222, 4.472, 9.533], [-1.287, 4.505, 9.529], [1.295, 8.118, 9.569], [-1.203, 8.128, 9.589], [2.384, 3.518, 9.585], [-3.715, 8.233, 9.69], [0.177, 10.148, 10.574], [3.12, 3.471, 10.765], [-2.098, 5.051, 11.632], [1.999, 5.217, 11.661], [-2.641, 8.739, 11.794], [-0.214, 2.914, 12.828], [0.128, 7.54, 12.865], [-3.197, 6.372, 14.341], [2.349, 3.758, 14.469], [2.347, 6.874, 14.929], [-0.367, 5.269, 14.958], [0.318, 1.438, 15.557], [-0.991, 8.753, 15.586], [-1.074, 3.46, 17.548], [0.468, 6.812, 17.545], [2.274, 4.094, 17.567], [-2.991, 6.13, 17.51], [0.336, 1.465, 19.446], [-1.0, 8.751, 19.443], [-0.371, 5.173, 20.1], [2.278, 6.873, 20.189]]}}], "notes_on_the_results": {"notes": ["in cell 1 one or more of the contact's atoms have at least four N neighbours, as in their nitride, which the mixed layer's thickness can miss; the barrier is that of this reacted interface", "the search could add or remove atoms at the chemical potentials given, as if from a reservoir, and the interface energy includes what that gained; had the two crystals been their only source, with pure elements left over, the same cells would give 2.90 J/m², or less if those elements reacted in turn"]}, "run_times": ["structure search with the learned potential PET-MAD (219 atoms): 1,041 s on 16 vCPUs (AMD EPYC).", "r²SCAN relaxation in our DFT code (219 atoms): 407 s on 16 vCPUs (Intel Xeon).", "r²SCAN single point in our DFT code (219 atoms): 1,140 s on 16 vCPUs (Intel Xeon)."]}